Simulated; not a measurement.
{"fragment": "PF3", "formula": "PF3", "face": "Ir(111)", "about": "Part of a network of reactions for the thermal atomic layer deposition of Ir on itself. The slab was cut from the crystal at rev-vdW-DF2's lattice (a = 3.859 Å), and is 11.1 Å thick, with its lowest 67% of atoms held. In rev-vdW-DF2's tests of this slab with Cl, CO and an adatom, a finer k-mesh than the energies' moved an energy of adsorption by up to 0.02 eV (1.0%), a wider cell (where the site was the same) by 0.05 eV (2.3%), and more held layers by 0.06 eV (2.9%), where the percentages are of those energies' mean size.", "method": "Plane-wave PAW DFT. rev-vdW-DF2 made the structures and vibrations, from starts that learned potentials proposed, and r²SCAN+rVV10, optB88-vdW and RPBE are single points on those structures. optB88-vdW is close kin to rev-vdW-DF2, so their agreement shows little, and RPBE has no dispersion, so it binds large fragments too weakly. A star marks what is adsorbed. Each fragment is alone in its cell on a clean face, where a film that grows is crowded and rough. Energies are electronic, with no zero-point energy unless they say so. The slab is Ir96, with its lowest 64 atoms held, in a cell of 1.03 nm² by 27.5 Å, with a dipole correction. Its k-mesh is 2×2 shifted for structures and 3×3 shifted for energies, which are extrapolated from a Gaussian smearing of 0.2 eV. Each energy had a search for lower electronic states. rev-vdW-DF2's also tested for a magnet, and the other methods have spin only where it found one. Free molecules and solids were relaxed in rev-vdW-DF2 too, in cells and meshes of their own, and each method has one cutoff for them and the slab. Atoms count as bonded within 1.22 times the sum of their covalent radii plus 0.1 Å, and hollows of different stacking aren't told apart. Wavenumbers are with the slab held still, so by the reduced mass the stretch of a bond to one of its atoms is too low, by up to about half where that atom is much the lighter.", "search": "The learned potential PET-MAD relaxed 112 starts, which were made by docking it at random sites. It then tried 64 changes to the lowest. Another learned potential relaxed 144 more starts. DFT relaxed 5 of the proposed structures.", "known_errors": ["Against 9 binding energies of H, O and small molecules on Ru, Rh and Ir, derived from measurements, the mean absolute error was 0.33 eV (29% of the mean size) in rev-vdW-DF2, 0.49 (43%) in r²SCAN+rVV10, 0.33 (29%) in optB88-vdW and 0.29 (25%) in RPBE. In rev-vdW-DF2, all of them were too strong. RPBE's error is mostly that of NH₃ and two alkanes, which it binds too weakly or not at all. In rev-vdW-DF2, 7 differences between them of over 0.2 eV (0.61 on average) were 25% off, and 100% had the right sign. So rev-vdW-DF2 missed our pass mark (0.2 eV and 25%, with differences under 50% off and 85% right in sign). Trends between faces are barely tested. No measured case had a halogen, a precursor or a large ligand, or was on Mo or a compound.", "A random 75 early fragments were searched again, about three times as hard and from another seed. In rev-vdW-DF2 that found a state over 0.1 eV lower (3% of a mean formation energy) in 6 of them, by at most 0.8 eV. The larger ones among them had had about 50 to 65 starts on PET-MAD, where later ones have 112."], "first_starts_that_became_something_else_on_PET-MAD": {"PF2* + F*": 20}, "adsorption_energy_eV": {"reaction": "PF3(g) → PF3*", "rev-vdW-DF2": -1.96, "r²SCAN+rVV10": -2.5, "optB88-vdW": -1.95, "RPBE": -1.33, "range": "1.17 eV, 60% of their mean size (0.55 eV without RPBE)", "signs": "agree"}, "formation_energy_eV": {"reaction": "3 HF(g) + PH3(g) → PF3* + 3 H2(g)", "rev-vdW-DF2": -3.36, "r²SCAN+rVV10": -3.89, "optB88-vdW": -3.49, "RPBE": -2.35, "range": "1.54 eV, 47% of their mean size (0.53 eV without RPBE)", "signs": "agree"}, "desorption": {"about": "Whole, by detailed balance with an ideal gas, assuming that every collision sticks with no barrier, on 15 sites a nm². It may react sooner. The adsorbate's atoms vibrate harmonically on a rigid slab, with imaginary modes and those under 50 cm⁻¹ raised to that, which understates the entropy of what is loosely bound.", "°C": [200, 300, 400], "rev-vdW-DF2_zero_point_change_on_adsorbing_eV": 0.06, "free_energy_of_adsorption_at_10_Pa_eV": {"rev-vdW-DF2": [-0.66, -0.41, -0.16], "r²SCAN+rVV10": [-1.2, -0.95, -0.7], "optB88-vdW": [-0.65, -0.4, -0.15], "RPBE": [-0.03, 0.22, 0.47]}, "log10_rate_constant_per_s": {"rev-vdW-DF2": [-3.1, 0.3, 2.6], "r²SCAN+rVV10": [-8.8, -4.4, -1.4], "optB88-vdW": [-3.0, 0.4, 2.8], "RPBE": [3.6, 5.8, 7.4], "range": [12.4, 10.2, 8.8], "range_without_RPBE": [5.8, 4.8, 4.2]}}, "in_rev-vdW-DF2": {"bonded": "P to 1 Ir", "bonds_to_the_slab_Å": {"P2–Ir(s)": [2.16]}, "own_bonds_Å": {"F1–P2": 1.57, "P2–F3": 1.57, "P2–F4": 1.57}, "bader_charge_e": 0.15, "bader_charges_e": {"F1": -0.8, "P2": 2.54, "F3": -0.8, "F4": -0.8}, "work_function_eV": {"clean": 5.75, "with_it": 5.66}, "d_band_centre_of_the_bonded_atoms_when_clean_eV": -2.13, "largest_move_of_a_slab_atom_Å": 0.21, "wavenumbers_cm-1": "16 43 43 206 206 223 357 358 507 838 846 846", "poses_and_their_eV_above_it_on_the_structures_mesh": [["P to 1 Ir", 0.0], ["P to 3 Ir", 0.6]], "structure_Å": "F1 0.00 0.00 3.13; P2 -0.61 1.23 2.37; F3 -1.98 1.32 3.14; F4 0.15 2.37 3.13; Ir(s) -0.61 1.23 0.21"}, "run_times": ["a search for a fragment's poses with the learned potential PET-MAD (100 atoms): 885 s on 16 vCPUs (AMD EPYC).", "relaxations with a learned potential, and not DFT (100 atoms): 22 s on one shared H100.", "rev-vdW-DF2 relaxation of a slab, 6 runs (96 to 100 atoms): 58 to 367 s each on 16 vCPUs (AMD EPYC).", "rev-vdW-DF2 single point on a slab, with a search for lower electronic states, 3 runs (96 to 100 atoms): 30 to 826 s each on 16 vCPUs (AMD EPYC).", "r²SCAN+rVV10 single point on a slab, with a search for lower electronic states, 2 runs (96 to 100 atoms): 206 to 384 s each on 16 vCPUs (AMD EPYC).", "optB88-vdW single point on a slab, with a search for lower electronic states, 2 runs (96 to 100 atoms): 52 to 102 s each on 16 vCPUs (AMD EPYC).", "RPBE single point on a slab, with a search for lower electronic states, 2 runs (96 to 100 atoms): 39 to 107 s each on 16 vCPUs (AMD EPYC, Intel Xeon).", "rev-vdW-DF2 force constants of an adsorbate by finite differences in the DFT code (100 atoms): 709 s on 16 vCPUs (AMD EPYC)."]}